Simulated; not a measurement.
{"formula": "Mg4PdZn", "space_group": "I422", "property": "electric field gradients and quadrupole couplings", "method": {"name": "r²SCAN", "program": "our DFT code", "known_error": "In our tests on 74 crystals, 83 quadrupole couplings of various elements lay typically 10% from the measured ones, and within 25% four times in five, though small ones can be far off."}, "notes": ["The gradients are for atoms at rest. Vzz is the tensor's principal value of largest size. A coupling is the size of eQVzz/h, for the isotope's tabulated quadrupole moment Q (Stone, IAEA, INDC(NDS)-0833, 2021).", "The gradient at Pd is what is left of large parts that cancel. In our repeats of gradients over 0.3 × 10²¹ V/m² that passed our other checks, our DFT code's and VASP's sizes differed by over a quarter at 3 of 36 sites of Pd and 12 of 55 of Pt."], "caution": "Some of these results are doubtful; see the notes after them.", "values": {"sites": {"Mg": {"Vzz_1e21_V_per_m2": -1.54, "asymmetry": 0.72, "isotope": "25Mg", "quadrupole_coupling_size_MHz": 7.41, "highest_NQR_line_MHz": 2.05}, "Pd": {"Vzz_1e21_V_per_m2": -5.88, "asymmetry": 0.0, "isotope": "105Pd", "quadrupole_coupling_size_MHz": 93.8, "highest_NQR_line_MHz": 28.1}, "Zn": {"Vzz_1e21_V_per_m2": -6.52, "asymmetry": 0.0, "Vzz_axis": "along c (towards a neighbouring Pd)", "isotope": "67Zn", "quadrupole_coupling_size_MHz": 19.2, "highest_NQR_line_MHz": 5.77}}}, "structure": {"cell": {"a": 6.538, "c": 5.304}, "sites": [["Mg", "8j", 0.1668, 0.6668, 0.25], ["Pd", "2a", 0, 0, 0], ["Zn", "2b", 0, 0, 0.5]], "relaxed_in": "r²SCAN", "starting_structure": "a calculated one from the Alexandria database"}, "ground_state": {"method": "r²SCAN", "program": "our DFT code", "energy_above_hull_meV_per_atom": 0, "magnetic_order": "none"}, "notes_on_the_results": {"notes": ["At Mg and Pd, a coarser mesh of k-points may change the gradient by up to a quarter, or by 0.04 × 10²¹ V/m² where it is small."]}, "run_times": {"this_property": ["Our DFT code, r²SCAN single point with electric field gradients (6 atoms, 16×16×16 k-mesh): 20 s on 16 vCPUs (AMD EPYC).", "Our DFT code, r²SCAN single point with electric field gradients (6 atoms, 12×12×12 k-mesh): 23 s on 4 vCPUs (AMD EPYC).", "Together these used 6.9 vCPU-minutes."]}}